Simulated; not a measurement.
{"formula": "La4YN4", "space_group": "C2/m", "property": "magnetic moments under pressure", "method": {"name": "r²SCAN, from cells of slightly less and more volume with the shape and atoms relaxed, at 0 K", "program": "dft", "known_error": "In our tests of r²SCAN on three strongly magnetic metals, the net moment's fall with pressure was within 12% of the measured one in two of them, but three times too small in YFe₂, and in 29 crystals whose d ln m/d ln V was 1 or more, another meta-GGA found no magnetic order in half, and typically differed by a factor of two in the rest."}, "notes": ["The remaining notes are on the crystal's structure and ground state.", "r²SCAN can give a metal moments that are too large, or that the real one lacks, and can choose the wrong order."], "caution": "Some of these results are doubtful; see the notes after them.", "structure": {"cell": {"a": 12.26, "b": 3.658, "c": 9.162, "beta": 120.35}, "sites": [["La", "4i", 0.2072, 0, 0.8128], ["La", "4i", 0.397, 0, 0.6211], ["Y", "2a", 0, 0, 0], ["N", "4i", 0.1886, 0, 0.2897], ["N", "4i", 0.4023, 0, 0.0876]], "relaxed_in": "r²SCAN", "starting_structure": "a calculated one from the Alexandria database"}, "values": {"log_moment_slope_with_log_volume": null, "hydrostatic_bulk_modulus_GPa": 78.3}, "ground_state": {"method": "r²SCAN", "program": "dft", "energy_above_hull_meV_per_atom": 42, "magnetic_order": "ferromagnetic", "kind_of_order_is_decided_in_this_method": false}, "notes_on_the_results": {"notes": ["With 2% less and more volume (steps of 0.02 in ln V), and the shape and atoms relaxed, in the same magnetic order, the pressure changes by +1.67 and −1.46 GPa, which is a bulk modulus of 78.3 GPa. Each 1% of volume changes a by 0.30%, b by 0.27% and c by 0.41%, and the angles too.", "The integral of the spin density's size, which is 0.12 μB per atom, changes by +6.49% when squeezed and by −13.01% when stretched. Those make no single slope, as where the spin state changes. The squeezed side alone gives a d ln m/d ln V of −3.24 and the stretched side −6.50, and neither counts as a result.", "The remaining notes are on the crystal's structure and ground state.", "The magnetic order is undecided, since a rougher run with opposed spins, which are slight within the atomic spheres, ended near or below parallel spins and wasn't followed up."]}, "run_times": {"this_property": ["r²SCAN relaxation in a fixed cell, 7 runs (9 atoms, 525 k-points, spin-polarised): from 39 s (3 steps) to 83 s (4 steps) on 16 vCPUs (AMD EPYC), summing to 6.5 min."]}}